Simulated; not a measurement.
{"formula": "SrNiSi3", "space_group": "I4mm", "property": "surface energy and work function", "of": {"face": "(0 0 1)", "terminations": ["half a plane of Sr, with Si at 0.95 Å beneath it as cut", "half a plane of Sr, with Ni at 1.42 Å beneath it as cut"]}, "method": {"name": "r²SCAN on a slab", "program": "dft", "known_error": "In our r²SCAN tests, work functions were 0.2 eV too low on average and up to 0.7 (37 faces of 16 crystals), and five elements' mean surface energies within 21% of measurement; compounds' are untested."}, "notes": ["The slab has no spin, so any moment that Ni would take up at the face is left out.", "The surface stress is rough: in our test on one face of a metal, it went from 0.8 to 1.9 N/m with the mesh and the thickness.", "The cut leaves half of one plane on each side, and a face that ends in a whole plane can have very different values.", "The cut breaks 34.4 Sr–Si (3.10 to 3.22 Å), 11.5 Sr–Ni (3.28 Å) and 5.7 Ni–Si (2.37 Å) bonds per nm², for the two new faces together.", "The slab's two sides differ, so its energy and stress are their means, and any pair of numbers is in the order of the terminations.", "The slab is bare and stoichiometric. A learned potential (PET-OMat) chose its cut and starting positions, from which r²SCAN relaxed it, with its middle held. A reconstruction may have been missed, and no other thickness was tried."], "structure": {"cell": {"a": 4.175, "c": 9.765}, "sites": [["Sr", "2a", 0, 0, 0], ["Ni", "2a", 0, 0, 0.3543], ["Si", "2a", 0, 0, 0.5969], ["Si", "4b", 0, 0.5, 0.2492]], "relaxed_in": "r²SCAN", "starting_structure": "a calculated one from the Materials Project", "slab": {"atoms": 30, "thickness_A": 14.6, "surface_cell": {"a": 5.9, "b": 5.9, "gamma": 90.0}}}, "values": {"mean_surface_energy_J_per_m2": 1.24, "work_function_eV": [2.39, 1.88], "mean_tensile_surface_stress_averaged_over_directions_N_per_m": 0.5, "outer_atoms_move_out_from_slab_middle_A": [{"Sr": -0.04}, {"Sr": -0.19}]}, "ground_state": {"method": "r²SCAN", "program": "dft", "energy_above_hull_meV_per_atom": 15, "magnetic_order": "none"}, "notes_on_the_results": {"notes": ["Another cut of this face gives 1.23 J/m², as the mean of its two sides."]}, "run_times": {"this_property": ["The learned potential PET-OMat, first guess at the structure, which DFT may not use (5 atoms): 7 s on 4 vCPUs (Intel Xeon).", "The learned potential PET-OMat, screening and relaxations of candidate slabs, 3 runs (at most 112 atoms): from 25 s (1 face) to 2.9 min (12 faces) on 16 vCPUs, summing to 3.9 min.", "r²SCAN relaxation in a fixed cell, 5 runs (cell with vacuum): from 12 s (15 atoms, 81 k-points, 5 steps) to 93 s (40 atoms, 35 k-points, 5 steps) on 16 vCPUs (AMD EPYC), summing to 3.9 min.", "r²SCAN single point, 7 runs: from 35 s (10 atoms, 1,400 k-points) to 1.9 min (40 atoms, 70 k-points, cell with vacuum) on 16 vCPUs (AMD EPYC), summing to 6.3 min.", "r²SCAN single point, 3 runs: from 18 s (15 atoms, 169 k-points, cell with vacuum) to 32 s (5 atoms, 2,873 k-points) on 4 vCPUs (AMD EPYC), summing to 79 s.", "Together these used 3.8 vCPU-hours.", "These runs were for 5 cuts of its faces together."]}}